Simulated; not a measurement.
{"formula": "LuB2", "space_group": "P6/mmm", "property": "relaxed structure and ground state", "method": {"name": "PBEsol", "program": "VASP 6.6.1", "in_general": "The crystal is relaxed with density functional theory in VASP, a plane-wave PAW code, using PBEsol, a GGA functional, with spin. DFT starts from a learned potential's guess (PET-MAD or PET-OMat) where that lies near the starting structure, and from the starting structure too where the guess goes far. A few collinear magnetic orders are tried wherever a moment survives, and the relaxation keeps the starting symmetry unless such an order lowers it. All this is at 0 K, for perfectly ordered crystals, without zero-point energy, spin–orbit coupling, a Hubbard U or long-range dispersion forces. VASP gives the energies, forces and stresses, and our own optimiser moves the atoms and the cell, with the stress corrected for the finite cutoff."}, "structure": {"cell": {"a": 3.213, "c": 3.661}, "sites": [["Lu", "1a", 0, 0, 0], ["B", "2d", "1/3", "2/3", 0.5]], "relaxed_in": "PBEsol", "starting_structure": "a measured one from the Crystallography Open Database", "before_relaxation": {"space_group": "P6/mmm", "cell": {"a": 3.244, "c": 3.706}, "sites": [["Lu", "1a", 0, 0, 0], ["B", "2d", "1/3", "2/3", 0.5]]}}, "values": {"volume_Å3_per_atom": 10.91, "density_g_per_cm3": 9.97, "formation_energy_eV_per_atom": -0.742, "band_gap_eV": 0.0, "magnetic_order": "none"}, "measured": ["Measured at an unlisted temperature: a = 3.244 Å and c = 3.706 Å (High Temperatures-High Pressures 22, 453, 1990; COD 1510749). The relaxed volume is 3.1% smaller."], "notes_on_the_results": {"notes": ["Relaxed LuB₂: space group P6/mmm, 3 atoms in the primitive cell, 10.91 Å³ per atom, 9.97 g/cm³", "Neighbours: Lu has 12 B at 2.61 Å and 6 Lu at 3.21 Å. B has 3 B at 1.86 Å and 6 Lu at 2.61 Å.", "Formation energy: −0.742 eV per atom, from hcp Lu (space group P6_3/mmc) and α-rhombohedral B (space group R-3m).", "Magnetism: no moments. No lower state came from starting with parallel spins.", "Band gap (PBEsol): none, so it is a metal. The density of states at the Fermi level, averaged over about 0.1 eV, is 0.30 per eV per atom."]}, "run_times": {"this_calculation": ["VASP, PBEsol single point, 3 runs (3 atoms, light settings): from 7 s (180 k-points, spin-polarised) to 18 s (900 k-points, spin-polarised) on 16 vCPUs, summing to 34 s.", "The learned potential PET-OMat, finite-difference Hessian to precondition DFT's relaxation, 2 runs (3 atoms): 10 to 11 s each on 4 vCPUs (AMD EPYC).", "VASP, PBEsol relaxation, 2 runs (3 atoms, 3 steps): 20 s (648 k-points) and 43 s (4,335 k-points) on 16 vCPUs (AMD EPYC).", "VASP, PBEsol single point with band energies (3 atoms, 1,584 k-points, bands at 248 k-points): 16 s on 16 vCPUs (Intel Xeon).", "Together these used 32 vCPU-minutes."]}}